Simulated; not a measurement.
{"formula": "C10H13BiI2O2", "space_group": "C2/c", "property": "electric field gradients and quadrupole couplings", "method": {"name": "r²SCAN+rVV10", "program": "dft", "known_error": "In our tests on 74 crystals, 83 quadrupole couplings of various elements lay typically 10% from the measured ones, and within 25% four times in five, though small ones can be far off."}, "notes": ["The gradients are for atoms at rest. Vzz is the tensor's principal value of largest size. A coupling is the size of eQVzz/h, for the isotope's tabulated quadrupole moment Q (Stone, IAEA, INDC(NDS)-0833, 2021, and for Bi arXiv:2503.19488). A site's number counts its element's sites in the structure's order. The gradients are calculated with harder PAW data than usual, which can change the gradients at elements other than Bi by about a tenth.", "Spin–orbit coupling is left out, which can move the gradients at and beside Bi and I. In our tests it moved some heavy elements' by next to nothing, and Bi's in Bi₂Se₃ by over half.", "Our tests had no ²H. Where water or a CH₃, NH₃ or NH₄ group turns, a measured coupling is an average, and can be far smaller.", "The remaining notes are on the crystal's structure and ground state.", "In a crystal of molecules, the gap in r²SCAN+rVV10 was typically 35 to 45% narrower than by G₀W₀ in our tests.", "With spin–orbit coupling a gap in r²SCAN+rVV10 is usually too narrow, so it needn't be nearer the real one than the gap without."], "values": {"sites": {"H1": {"Vzz_1e21_V_per_m2": 2.71, "asymmetry": 0.04, "isotope": "2H", "quadrupole_coupling_size_MHz": 0.187, "highest_NQR_line_MHz": 0.142}, "H2": {"Vzz_1e21_V_per_m2": 2.76, "asymmetry": 0.07, "isotope": "2H", "quadrupole_coupling_size_MHz": 0.191, "highest_NQR_line_MHz": 0.147}, "H3": {"Vzz_1e21_V_per_m2": 2.48, "asymmetry": 0.09, "isotope": "2H", "quadrupole_coupling_size_MHz": 0.171, "highest_NQR_line_MHz": 0.132}, "H4": {"Vzz_1e21_V_per_m2": 2.54, "asymmetry": 0.1, "isotope": "2H", "quadrupole_coupling_size_MHz": 0.176, "highest_NQR_line_MHz": 0.136}, "H5": {"Vzz_1e21_V_per_m2": 2.52, "asymmetry": 0.09, "isotope": "2H", "quadrupole_coupling_size_MHz": 0.174, "highest_NQR_line_MHz": 0.135}, "H6": {"Vzz_1e21_V_per_m2": 2.66, "asymmetry": 0.11, "isotope": "2H", "quadrupole_coupling_size_MHz": 0.184, "highest_NQR_line_MHz": 0.143}, "H7": {"Vzz_1e21_V_per_m2": 2.55, "asymmetry": 0.11, "isotope": "2H", "quadrupole_coupling_size_MHz": 0.176, "highest_NQR_line_MHz": 0.137}, "C1": {"Vzz_1e21_V_per_m2": 3.84, "asymmetry": 0.02}, "C2": {"Vzz_1e21_V_per_m2": 2.99, "asymmetry": 0.27}, "C3": {"Vzz_1e21_V_per_m2": 3.25, "asymmetry": 0.21}, "C4": {"Vzz_1e21_V_per_m2": 3.14, "asymmetry": 0.39}, "C5": {"Vzz_1e21_V_per_m2": 4.8, "asymmetry": 0.12}, "C6": {"Vzz_1e21_V_per_m2": 5.21, "asymmetry": 0.07}, "Bi": {"Vzz_1e21_V_per_m2": -137, "asymmetry": 0.75, "Vzz_axis": "along b (towards a neighbouring C)", "isotope": "209Bi", "quadrupole_coupling_size_MHz": 1398, "highest_NQR_line_MHz": 222}, "O": {"Vzz_1e21_V_per_m2": -18.2, "asymmetry": 0.69, "isotope": "17O", "quadrupole_coupling_size_MHz": 11.3, "highest_NQR_line_MHz": 3.14}, "I": {"Vzz_1e21_V_per_m2": 34.0, "asymmetry": 0.07, "isotope": "127I", "quadrupole_coupling_size_MHz": 566, "highest_NQR_line_MHz": 170}}}, "structure": {"cell": {"a": 15.158, "b": 11.847, "c": 8.618, "beta": 116.4}, "sites": [["H", "4e", 0, 0.1485, 0.25], ["H", "8f", 0.122, 0.0456, 0.5032], ["H", "8f", 0.1105, 0.1911, 0.1449], ["H", "8f", 0.1751, 0.3779, 0.2244], ["H", "8f", 0.2113, 0.1436, 0.1103], ["H", "8f", 0.225, 0.4428, 0.0938], ["H", "8f", 0.2184, 0.1816, 0.7839], ["C", "4e", 0, 0.0569, 0.25], ["C", "4e", 0, 0.8231, 0.25], ["C", "8f", 0.069, 0.0012, 0.8924], ["C", "8f", 0.0686, 0.1188, 0.8932], ["C", "8f", 0.1386, 0.1834, 0.0479], ["C", "8f", 0.2123, 0.363, 0.1427], ["Bi", "4e", 0, 0.6347, 0.25], ["O", "8f", 0.1508, 0.2956, 0.9953], ["I", "8f", 0.0976, 0.3523, 0.5066]], "relaxed_in": "r²SCAN+rVV10", "starting_structure": "a measured one from the Crystallography Open Database"}, "ground_state": {"method": "r²SCAN+rVV10", "program": "dft", "energy_above_hull_meV_per_atom": 194, "magnetic_order": "none"}, "notes_on_the_results": {"notes": ["By Löwdin's projections, Bi's p orbital along the axis of Vzz holds 0.93 electrons, and the two across it 0.60 each on average. These counts move charge from anions to cations, so they compare only between sites with like neighbours, and to about 0.03 electron. In our tests such counts followed large changes of a gradient, but not always those of about 10%."]}, "run_times": {"this_property": ["r²SCAN+rVV10 single point with electric field gradients (56 atoms, 75 k-points, 800 eV cutoff): 1.7 min on 16 vCPUs (Intel Xeon).", "r²SCAN+rVV10 single point (56 atoms, 75 k-points): 31 s on 16 vCPUs (AMD EPYC).", "Together these used 35 vCPU-minutes."]}}